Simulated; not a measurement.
{"formula": "C12H5Cl2N5O7", "space_group": "P-1", "property": "orbital make-up of the electronic states", "method": {"name": "r²SCAN+rVV10, with Löwdin's projections of the states", "program": "our DFT code", "known_error": "In our tests on 61 crystals, our DFT code and VASP agreed within 0.05 eV on a centre and 1 point on a share nine times in ten, but another choice of orbitals often changes a share by 10 to 60% of itself, and typically moves a centre by 0.1 eV, or by 0.3 for an early metal's d and 0.7 for a metal's p."}, "notes": ["Our DFT code projects the states on free atoms' orbitals, made orthogonal by Löwdin's method, and our own script averages over energy, so counts and shares are approximate.", "A shell's centre is the mean energy of the middle 80% of its filled states, over all its element's atoms, and its marks are the means around their 10% and 90% points. Its count includes its share of the bonds, so a formally empty shell has one too.", "What a shell has below the lowest energy that is counted, as in the 2s bands of N, O and F, is left out, so its count can be short.", "Energies are from the valence-band top, and states are counted down to −12 eV. A shell may have gaps between its marks, so its centre is a mean and needn't be a level. Weight in a distant band can pull a mark far out, and the centre too.", "The shares of the highest filled and the lowest empty state are means over any states that are degenerate with them. Those within 0.3 eV can differ, since a flatter band nearby can outweigh that state.", "The rest of the states lies in shells that aren't named, such as most elements' outer s, or in no orbital, as between the atoms.", "The remaining notes are on the crystal's structure and ground state.", "In a crystal of molecules, the gap in r²SCAN+rVV10 was typically 35 to 45% narrower than by G₀W₀ in our tests."], "structure": {"cell": {"a": 8.087, "b": 8.271, "c": 12.363, "alpha": 93.66, "beta": 101.22, "gamma": 120.32}, "sites": [["C", "2i", 0.1049, 0.2367, 0.0921], ["C", "2i", 0.1378, 0.3063, 0.9944], ["C", "2i", 0.2055, 0.1519, 0.1383], ["C", "2i", 0.23, 0.7946, 0.5798], ["C", "2i", 0.2341, 0.6956, 0.4864], ["C", "2i", 0.2418, 0.9676, 0.5772], ["C", "2i", 0.2392, 0.7685, 0.3888], ["C", "2i", 0.2519, 0.0379, 0.4785], ["C", "2i", 0.2447, 0.9391, 0.3787], ["C", "2i", 0.2661, 0.2874, 0.9414], ["C", "2i", 0.3421, 0.1402, 0.0917], ["C", "2i", 0.3691, 0.206, 0.9927], ["H", "2i", 0.0026, 0.248, 0.132], ["H", "2i", 0.0615, 0.3735, 0.9574], ["H", "2i", 0.2459, 0.0492, 0.6507], ["H", "2i", 0.2329, 0.5643, 0.4892], ["H", "2i", 0.4225, 0.0778, 0.1302], ["O", "2i", 0.0393, 0.0855, 0.2769], ["O", "2i", 0.1268, 0.6276, 0.201], ["O", "2i", 0.2103, 0.2787, 0.5441], ["O", "2i", 0.3376, 0.7838, 0.9874], ["O", "2i", 0.393, 0.3305, 0.4276], ["O", "2i", 0.3538, 0.6006, 0.3094], ["O", "2i", 0.4708, 0.1365, 0.8442], ["N", "2i", 0.1656, 0.0752, 0.2387], ["N", "2i", 0.2401, 0.6578, 0.2916], ["N", "2i", 0.2871, 0.2302, 0.4835], ["N", "2i", 0.2657, 0.0025, 0.2785], ["N", "2i", 0.4885, 0.8139, 0.0543], ["Cl", "2i", 0.2131, 0.7003, 0.7002], ["Cl", "2i", 0.2989, 0.3723, 0.8197]], "relaxed_in": "r²SCAN+rVV10", "starting_structure": "a measured one from the Crystallography Open Database"}, "values": {"filled_shells": {"C 2p": {"electrons_per_atom": 2.6, "centre_eV": -5.0, "lower_mark_eV": -9.4, "upper_mark_eV": -1.0}, "H 1s": {"electrons_per_atom": 0.6, "centre_eV": -5.73, "lower_mark_eV": -9.3, "upper_mark_eV": -3.8}, "O 2p": {"electrons_per_atom": 4.3, "centre_eV": -3.39, "lower_mark_eV": -8.2, "upper_mark_eV": -0.9}, "N 2p": {"electrons_per_atom": 2.2, "centre_eV": -6.68, "lower_mark_eV": -9.1, "upper_mark_eV": -1.6}, "Cl 3p": {"electrons_per_atom": 5.0, "centre_eV": -2.85, "lower_mark_eV": -6.3, "upper_mark_eV": -0.9}}, "shares_within_0.3_eV_of_the_valence_band_top_percent": {"C 2p": 51, "Cl 3p": 18, "N 2p": 15, "O 2p": 13, "the rest": 2}, "shares_within_0.3_eV_of_the_conduction_band_bottom_percent": {"O 2p": 33, "N 2p": 31, "C 2p": 31, "Cl 3p": 2, "the rest": 3}, "shares_of_the_highest_filled_state_percent": {"C 2p": 51, "Cl 3p": 20, "N 2p": 14, "O 2p": 13, "the rest": 2}, "shares_of_the_lowest_empty_state_percent": {"C 2p": 37, "N 2p": 31, "O 2p": 27, "Cl 3p": 3, "the rest": 3}}, "ground_state": {"method": "r²SCAN+rVV10", "program": "our DFT code", "energy_above_hull_meV_per_atom": 626, "magnetic_order": "none"}, "run_times": {"this_property": ["Our DFT code, r²SCAN+rVV10 single point with density of states (62 atoms, 48 k-points, 320-point k-mesh for the density of states): 8.8 min on 16 vCPUs (Intel Xeon)."]}}